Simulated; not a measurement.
{"formula": "Na3H2F", "space_group": "P-3m1", "property": "effective masses", "method": {"name": "r²SCAN without spin–orbit coupling or phonons, as the bare bands' conductivity masses, averaged over each edge's carriers at 300 K", "program": "The DFT code and BoltzTraP2 26.3.1", "known_error": "We have no test on bands as narrow as its holes', whose masses depend strongly on the functional, and whose real carriers often hop as small polarons, while in our tests the electrons' masses of 12 semiconductors were 8% off HSE06's."}, "notes": ["A carrier's mass is the harmonic mean over directions.", "The distance to the next band is the least at one k-point, among the states within 0.1 eV of the edge.", "Values are capped at 50 mₑ. A heavier mass is only rough, and the interpolation's noise can make it far too light.", "Coordinates of k are in the reciprocal axes of the conventional cell.", "The remaining notes are on the crystal's structure and ground state.", "The gap in r²SCAN is typically 20 to 30% too narrow, by our tests."], "values": {"electron_mass_mₑ": 0.53, "electron_masses_by_direction_mₑ": {"in the ab plane": 0.74, "along c": 0.34}, "electron_density_of_states_mass_mₑ": 0.57, "effective_density_of_conduction_states_at_300_K_per_cm3": 1.1e+19, "conduction_bottom_at": "Γ", "distance_to_the_next_conduction_band_eV": 3.63, "hole_mass_mₑ": 3.6, "hole_masses_by_direction_mₑ": {"in the ab plane": 2.4, "along c": "over 50"}, "hole_density_of_states_mass_mₑ": 13, "effective_density_of_valence_states_at_300_K_per_cm3": 1.1e+21, "valence_top_at": "near k = (0.29, 0.31, 0.44)", "distance_to_the_next_valence_band_eV": 0.0}, "structure": {"cell": {"a": 3.333, "c": 8.168}, "sites": [["Na", "1a", 0, 0, 0], ["Na", "2d", "1/3", "2/3", 0.3393], ["H", "2d", "1/3", "2/3", 0.83], ["F", "1b", 0, 0, 0.5]], "relaxed_in": "r²SCAN", "starting_structure": "a calculated one from the Open Quantum Materials Database"}, "ground_state": {"method": "r²SCAN", "program": "dft", "energy_above_hull_meV_per_atom": 5, "magnetic_order": "none"}, "notes_on_the_results": {"notes": ["Holes, whose edge lies at a point near k = (0.29, 0.31, 0.44): 2.43 mₑ in the ab plane and 67 along c, with a harmonic mean of 3.58. Their density-of-states mass, with all bands and valleys, is 12.8 mₑ. At the edge's own wavevector, the next band lies 0.25 eV lower. Among the states within 0.1 eV of the edge, that vertical distance falls to zero."]}, "run_times": {"this_property": ["r²SCAN single point with band energies, 7 runs (6 atoms, 144 k-points): from 3 s (bands at 69 k-points) to 13 s (bands at 320 k-points) on 4 vCPUs, summing to 49 s.", "BoltzTraP2, band interpolation and Boltzmann transport (6 atoms, 3 bands, 695 irreducible k-points): 33 s on 4 vCPUs (Intel Xeon).", "Together these used 5.5 vCPU-minutes."]}}